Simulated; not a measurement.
{"formula": "Sc2Zn6Ge3", "space_group": "P-62m", "property": "orbital make-up of the electronic states", "method": {"name": "r²SCAN, with Löwdin's projections of the states", "program": "our DFT code", "known_error": "In our tests on 61 crystals, our DFT code and VASP agreed within 0.05 eV on a centre and 1 point on a share nine times in ten, but another choice of orbitals often changes a share by 10 to 60% of itself, and typically moves a centre by 0.1 eV, or by 0.3 for an early metal's d and 0.7 for a metal's p."}, "notes": ["Our DFT code projects the states on free atoms' orbitals, made orthogonal by Löwdin's method, and our own script averages over energy, so counts and shares are approximate.", "A shell's centre is the mean energy of the middle 80% of its filled states, over all its element's atoms, and its marks are the means around their 10% and 90% points. Its count includes its share of the bonds, so a formally empty shell has one too.", "In our tests against measurement (in arXiv:1505.05245 and arXiv:2007.11150), r²SCAN put the d states of Zn and Cd 1.6 to 3.2 eV too high.", "Energies are from the Fermi level, and states are counted down to −17 eV. A shell may have gaps between its marks, so its centre is a mean and needn't be a level. Weight in a distant band can pull a mark far out, and the centre too.", "Densities of states are of both spins, and are converged to about 5%, except beside narrow peaks and in dips. Those at the Fermi level are averaged over about 0.1 eV, so beside a steep edge they take in its tail.", "The rest of the states lies in shells that aren't named, such as most elements' outer s, or in no orbital, as between the atoms. Most metals' empty p shells aren't projected on, so their neighbours' counts and shares take in part of that weight.", "The d shell of Sc is wide enough to take in part of the neighbours' states, so its weight in the filled states and at the Fermi level can be too high."], "structure": {"cell": {"a": 7.416, "c": 3.88}, "sites": [["Sc", "2c", "1/3", "2/3", 0], ["Zn", "3f", 0.1933, 0, 0], ["Zn", "3g", 0.7187, 0, 0.5], ["Ge", "3g", 0.3952, 0, 0.5]], "relaxed_in": "r²SCAN", "starting_structure": "a calculated one from the Alexandria database"}, "values": {"filled_shells": {"Sc 3d": {"electrons_per_atom": 2.0, "centre_eV": -2.19, "lower_mark_eV": -6.8, "upper_mark_eV": -0.4}, "Zn 3d": {"electrons_per_atom": 10.0, "centre_eV": -8.2, "lower_mark_eV": -8.7, "upper_mark_eV": -7.6}, "Ge 4s": {"electrons_per_atom": 1.6, "centre_eV": -9.52, "lower_mark_eV": -11.4, "upper_mark_eV": -4.4}, "Ge 4p": {"electrons_per_atom": 3.9, "centre_eV": -3.62, "lower_mark_eV": -7.5, "upper_mark_eV": -1.2}}, "states_at_the_fermi_level_per_eV_per_atom": 0.18, "mean_states_per_eV_per_atom_in_ranges_from_the_fermi_level": {"−1.5 to 0 eV": 0.29, "−0.3 to 0 eV": 0.16, "0 to 0.3 eV": 0.22, "0 to 1.5 eV": 0.5}, "shares_at_the_fermi_level_percent": {"Sc 3d": 49, "Ge 4p": 16, "Ge 4s": 2, "Zn 3d": 2, "the rest": 32}, "states_at_the_fermi_level_per_eV_per_atom_of_its_element": {"Sc 3d": 0.49, "Zn 3d": 0.005, "Ge 4s": 0.014, "Ge 4p": 0.1}}, "ground_state": {"method": "r²SCAN", "program": "our DFT code", "energy_above_hull_meV_per_atom": 52, "magnetic_order": "none"}, "notes_on_the_results": {"notes": ["Within 1.5 eV of the Fermi level the density of states, per eV and atom and averaged over about 0.1 eV, is highest (0.89) at the upper end of that range. Within 1.5 eV of the Fermi level it is lowest (0.16) at −0.15 eV."]}, "run_times": {"this_property": ["Our DFT code, r²SCAN single point with density of states (11 atoms, 324 k-points, 1,700-point k-mesh for the density of states): 39 s on 16 vCPUs (Intel Xeon)."]}}